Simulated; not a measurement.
{"material": "amorphous Si₀.₅Ti₀.₅O₁.₇₁N₀.₁₉ on 4H-SiC", "family": "amorphous insulators on GaN and silicon carbide", "design": {"channel": "4H-SiC", "host": "Ti", "guest": "Si", "share": 0.5, "nitrogen": 0.1}, "what": "one periodic stack of amorphous Si₀.₅Ti₀.₅O₁.₇₁N₀.₁₉ and 4H-SiC(0001), with two interfaces", "formula": "Ti18C120H24N8O72Si138", "method": "Quenched from the melt with the learned potential PET-MAD, and partly relaxed in r²SCAN with the channel's inner planes held. The barriers use this stack's line-up, HSE06 edges for the channel, and dielectric-dependent PBE0 edges for the vibrating glass. The channel is two mirrored halves, whose backs are capped with hydrogen and face each other across a gap.", "check_against_measurements": {"summary": "Barriers for holes were compared with 18 photoemission values from three groups, mostly of simple oxides on GaN. A change of insulator within one group's values was 0.63 eV off, against 1.03 eV for predicting no change, but among the metal oxides alone it was hardly better than predicting no change. Barriers for electrons failed the same check (1.6 eV off, no better than no change), and oxynitrides, the interface's own dipole and the other properties are unchecked.", "properties": {"barrier for holes": {"bar": "missed, with an error in a change of 0.63 eV, where 0.5 was allowed and predicting no change gives 1.03", "least_change_taken_as_resolved": "0.65 eV"}}, "failed": {"barrier for electrons": "an error in a change of 1.63 eV, against a bar of 0.50 and 1.60 for predicting no change"}}, "known_limit": "Against 12 measured cases on GaN and SiC, ten of this method's conduction edges were within about 0.8 eV, as often high as low. MgO's was about 3 eV too low, and that of an oxide of Al and Ti 1.5 eV too high. So a change in the barrier for electrons between insulators was no better than predicting none.", "caveats": ["By our own rule, a cell is partly crystallised if its cations' strongest Bragg peak is over half a perfect crystal's. Glassy ones have 0.15 to 0.4 of it, and some lie between.", "The hybrid's gaps of these glasses can miss those of real films by about 2 eV either way. Silica's is 9.9 eV against a measured 8.9 (Afanas'ev and Stesmans, 2000), and MgO's barriers on GaN are 2.3 eV for holes and 0.1 for electrons, against a measured 1.2 and 2.8 (Supardan and colleagues, 2019)."], "against_photoemission": "This very pair wasn't compared. In the check's SiO₂ on 4H-SiC, the insulator's conduction edge over the channel's valence edge is 0.13 eV above one group's measured value, and the barrier for holes is 0.88 eV above one group's measured value. Nitrogen moves the valence edge, and this design may miss by another amount.", "quench_ps": 13.8, "partly_crystallised": false, "strongest_bragg_peak_of_the_cations": 0.234, "barriers_ev": {"electrons": 0.911, "holes": 1.535}, "r2scan_gap_at_one_k_point_ev": 0.771, "largest_force_left_ev_angstrom": 0.064, "structure_from_learned_potential": {"lattice_angstrom": [[9.228, 5.328, 0.0], [-9.228, 5.328, 0.0], [0.0, 0.0, 45.106]], "sites_fractional": [["Si", 0.0028, 0.5067, 0.6067], ["Si", 0.163, 0.8389, 0.6074], ["Si", 0.0009, 0.9994, 0.6066], ["Si", 0.1674, 0.3403, 0.6067], ["Si", 0.3336, 0.6766, 0.6074], ["Si", 0.3333, 0.1811, 0.6101], ["Si", 0.4992, 0.5063, 0.6072], ["Si", 0.6663, 0.838, 0.6072], ["Si", 0.5013, 0.0085, 0.6058], ["Si", 0.6713, 0.3422, 0.6078], ["Si", 0.8332, 0.6724, 0.6057], ["Si", 0.8342, 0.1706, 0.6066], ["C", 0.1679, 0.6741, 0.5936], ["C", 0.3314, 0.0088, 0.5958], ["C", 0.166, 0.1715, 0.5939], ["C", 0.3336, 0.5087, 0.5933], ["C", 0.5002, 0.8394, 0.5931], ["C", 0.5019, 0.3392, 0.5943], ["C", 0.6656, 0.671, 0.5936], ["C", 0.8341, 0.0028, 0.5938], ["C", 0.6682, 0.1736, 0.5934], ["C", 0.8362, 0.506, 0.5932], ["C", 0.0, 0.8353, 0.5916], ["C", 0.0007, 0.339, 0.5937], ["Si", 0.1668, 0.6679, 0.5515], ["Si", 0.3325, 0.002, 0.5523], ["Si", 0.1669, 0.1674, 0.552], ["Si", 0.3335, 0.5018, 0.5516], ["Si", 0.4999, 0.8338, 0.5514], ["Si", 0.5, 0.3339, 0.5521], ["Si", 0.6662, 0.6672, 0.5516], ["Si", 0.8334, 0.0002, 0.5517], ["Si", 0.6669, 0.168, 0.5515], ["Si", 0.8338, 0.5009, 0.5514], ["Si", 0.0002, 0.8334, 0.5508], ["Si", 0.0002, 0.3342, 0.5516], ["C", 0.1667, 0.5, 0.5379], ["C", 0.3333, 0.8333, 0.5379], ["C", 0.1667, 1.0, 0.5379], ["C", 0.3333, 0.3333, 0.5379], ["C", 0.5, 0.6667, 0.5379], ["C", 0.5, 0.1667, 0.5379], ["C", 0.6667, 0.5, 0.5379], ["C", 0.8333, 0.8333, 0.5379], ["C", 0.6667, 1.0, 0.5379], ["C", 0.8333, 0.3333, 0.5379], ["C", 0.0, 0.6667, 0.5379], ["C", 0.0, 0.1667, 0.5379], ["Si", 0.1667, 0.5, 0.4959], ["Si", 0.3333, 0.8333, 0.4959], ["Si", 0.1667, 1.0, 0.4959], ["Si", 0.3333, 0.3333, 0.4959], ["Si", 0.5, 0.6667, 0.4959], ["Si", 0.5, 0.1667, 0.4959], ["Si", 0.6667, 0.5, 0.4959], ["Si", 0.8333, 0.8333, 0.4959], ["Si", 0.6667, 1.0, 0.4959], ["Si", 0.8333, 0.3333, 0.4959], ["Si", 0.0, 0.6667, 0.4959], ["Si", 0.0, 0.1667, 0.4959], ["C", 0.1667, 0.6667, 0.4819], ["C", 0.3333, 0.0, 0.4819], ["C", 0.1667, 0.1667, 0.4819], ["C", 0.3333, 0.5, 0.4819], ["C", 0.5, 0.8333, 0.4819], ["C", 0.5, 0.3333, 0.4819], ["C", 0.6667, 0.6667, 0.4819], ["C", 0.8333, 0.0, 0.4819], ["C", 0.6667, 0.1667, 0.4819], ["C", 0.8333, 0.5, 0.4819], ["C", 0.0, 0.8333, 0.4819], ["C", 0.0, 0.3333, 0.4819], ["Si", 0.1667, 0.6667, 0.4401], ["Si", 0.3333, 0.0, 0.4401], ["Si", 0.1667, 0.1667, 0.4401], ["Si", 0.3333, 0.5, 0.4401], ["Si", 0.5, 0.8333, 0.4401], ["Si", 0.5, 0.3333, 0.4401], ["Si", 0.6667, 0.6667, 0.4401], ["Si", 0.8333, 0.0, 0.4401], ["Si", 0.6667, 0.1667, 0.4401], ["Si", 0.8333, 0.5, 0.4401], ["Si", 0.0, 0.8333, 0.4401], ["Si", 0.0, 0.3333, 0.4401], ["C", 1.0, 0.5, 0.4263], ["C", 0.1667, 0.8333, 0.4263], ["C", 0.0, 0.0, 0.4263], ["C", 0.1667, 0.3333, 0.4263], ["C", 0.3333, 0.6667, 0.4263], ["C", 0.3333, 0.1667, 0.4263], ["C", 0.5, 0.5, 0.4263], ["C", 0.6667, 0.8333, 0.4263], ["C", 0.5, 1.0, 0.4263], ["C", 0.6667, 0.3333, 0.4263], ["C", 0.8333, 0.6667, 0.4263], ["C", 0.8333, 0.1667, 0.4263], ["Si", 1.0, 0.5, 0.3843], ["Si", 0.1667, 0.8333, 0.3843], ["Si", 0.0, 0.0, 0.3843], ["Si", 0.1667, 0.3333, 0.3843], ["Si", 0.3333, 0.6667, 0.3843], ["Si", 0.3333, 0.1667, 0.3843], ["Si", 0.5, 0.5, 0.3843], ["Si", 0.6667, 0.8333, 0.3843], ["Si", 0.5, 1.0, 0.3843], ["Si", 0.6667, 0.3333, 0.3843], ["Si", 0.8333, 0.6667, 0.3843], ["Si", 0.8333, 0.1667, 0.3843], ["C", 0.1667, 0.6667, 0.3703], ["C", 0.3333, 0.0, 0.3703], ["C", 0.1667, 0.1667, 0.3703], ["C", 0.3333, 0.5, 0.3703], ["C", 0.5, 0.8333, 0.3703], ["C", 0.5, 0.3333, 0.3703], ["C", 0.6667, 0.6667, 0.3703], ["C", 0.8333, 0.0, 0.3703], ["C", 0.6667, 0.1667, 0.3703], ["C", 0.8333, 0.5, 0.3703], ["C", 0.0, 0.8333, 0.3703], ["C", 0.0, 0.3333, 0.3703], ["H", 0.1667, 0.6667, 0.3466], ["H", 0.3333, 0.0, 0.3466], ["H", 0.1667, 0.1667, 0.3466], ["H", 0.3333, 0.5, 0.3466], ["H", 0.5, 0.8333, 0.3466], ["H", 0.5, 0.3333, 0.3466], ["H", 0.6667, 0.6667, 0.3466], ["H", 0.8333, 0.0, 0.3466], ["H", 0.6667, 0.1667, 0.3466], ["H", 0.8333, 0.5, 0.3466], ["H", 0.0, 0.8333, 0.3466], ["H", 0.0, 0.3333, 0.3466], ["Si", 0.999, 0.5034, 0.0003], ["Si", 0.1642, 0.8359, 1.0], ["Si", 0.9977, 0.0004, 0.0011], ["Si", 0.1663, 0.3328, 0.9989], ["Si", 0.3315, 0.6678, 0.0014], ["Si", 0.3303, 0.1652, 0.0], ["Si", 0.4974, 0.5002, 0.0001], ["Si", 0.6618, 0.8298, 0.0007], ["Si", 0.4945, 0.9971, 0.9986], ["Si", 0.6677, 0.3358, 0.9979], ["Si", 0.8308, 0.6654, 0.0016], ["Si", 0.8268, 0.1589, 0.9973], ["C", 0.1657, 0.6689, 0.0142], ["C", 0.3314, 0.9994, 0.0139], ["C", 0.1651, 0.1677, 0.0144], ["C", 0.3306, 0.4992, 0.0142], ["C", 0.4984, 0.8344, 0.0144], ["C", 0.4994, 0.3334, 0.0126], ["C", 0.6643, 0.6652, 0.0142], ["C", 0.8294, 0.9975, 0.0138], ["C", 0.6637, 0.1658, 0.0118], ["C", 0.8311, 0.4986, 0.0146], ["C", 0.9973, 0.8334, 0.0148], ["C", 0.9959, 0.331, 0.0113], ["Si", 0.1665, 0.6673, 0.0559], ["Si", 0.3331, 0.9996, 0.0557], ["Si", 0.1666, 0.1671, 0.0559], ["Si", 0.3326, 0.4994, 0.0559], ["Si", 0.4998, 0.834, 0.056], ["Si", 0.5002, 0.3333, 0.0552], ["Si", 0.6663, 0.6664, 0.0561], ["Si", 0.8325, 0.9997, 0.0557], ["Si", 0.6662, 0.1666, 0.0548], ["Si", 0.8327, 0.4993, 0.056], ["Si", 0.9997, 0.8334, 0.0562], ["Si", 0.9989, 0.3324, 0.0548], ["C", 0.1667, 0.5, 0.0697], ["C", 0.3333, 0.8333, 0.0697], ["C", 0.1667, 1.0, 0.0697], ["C", 0.3333, 0.3333, 0.0697], ["C", 0.5, 0.6667, 0.0697], ["C", 0.5, 0.1667, 0.0697], ["C", 0.6667, 0.5, 0.0697], ["C", 0.8333, 0.8333, 0.0697], ["C", 0.6667, 1.0, 0.0697], ["C", 0.8333, 0.3333, 0.0697], ["C", 0.0, 0.6667, 0.0697], ["C", 0.0, 0.1667, 0.0697], ["Si", 0.1667, 0.5, 0.1116], ["Si", 0.3333, 0.8333, 0.1116], ["Si", 0.1667, 1.0, 0.1116], ["Si", 0.3333, 0.3333, 0.1116], ["Si", 0.5, 0.6667, 0.1116], ["Si", 0.5, 0.1667, 0.1116], ["Si", 0.6667, 0.5, 0.1116], ["Si", 0.8333, 0.8333, 0.1116], ["Si", 0.6667, 1.0, 0.1116], ["Si", 0.8333, 0.3333, 0.1116], ["Si", 0.0, 0.6667, 0.1116], ["Si", 0.0, 0.1667, 0.1116], ["C", 0.1667, 0.6667, 0.1256], ["C", 0.3333, 0.0, 0.1256], ["C", 0.1667, 0.1667, 0.1256], ["C", 0.3333, 0.5, 0.1256], ["C", 0.5, 0.8333, 0.1256], ["C", 0.5, 0.3333, 0.1256], ["C", 0.6667, 0.6667, 0.1256], ["C", 0.8333, 0.0, 0.1256], ["C", 0.6667, 0.1667, 0.1256], ["C", 0.8333, 0.5, 0.1256], ["C", 0.0, 0.8333, 0.1256], ["C", 0.0, 0.3333, 0.1256], ["Si", 0.1667, 0.6667, 0.1675], ["Si", 0.3333, 0.0, 0.1675], ["Si", 0.1667, 0.1667, 0.1675], ["Si", 0.3333, 0.5, 0.1675], ["Si", 0.5, 0.8333, 0.1675], ["Si", 0.5, 0.3333, 0.1675], ["Si", 0.6667, 0.6667, 0.1675], ["Si", 0.8333, 0.0, 0.1675], ["Si", 0.6667, 0.1667, 0.1675], ["Si", 0.8333, 0.5, 0.1675], ["Si", 0.0, 0.8333, 0.1675], ["Si", 0.0, 0.3333, 0.1675], ["C", 1.0, 0.5, 0.1813], ["C", 0.1667, 0.8333, 0.1813], ["C", 0.0, 0.0, 0.1813], ["C", 0.1667, 0.3333, 0.1813], ["C", 0.3333, 0.6667, 0.1813], ["C", 0.3333, 0.1667, 0.1813], ["C", 0.5, 0.5, 0.1813], ["C", 0.6667, 0.8333, 0.1813], ["C", 0.5, 1.0, 0.1813], ["C", 0.6667, 0.3333, 0.1813], ["C", 0.8333, 0.6667, 0.1813], ["C", 0.8333, 0.1667, 0.1813], ["Si", 1.0, 0.5, 0.2233], ["Si", 0.1667, 0.8333, 0.2233], ["Si", 0.0, 0.0, 0.2233], ["Si", 0.1667, 0.3333, 0.2233], ["Si", 0.3333, 0.6667, 0.2233], ["Si", 0.3333, 0.1667, 0.2233], ["Si", 0.5, 0.5, 0.2233], ["Si", 0.6667, 0.8333, 0.2233], ["Si", 0.5, 1.0, 0.2233], ["Si", 0.6667, 0.3333, 0.2233], ["Si", 0.8333, 0.6667, 0.2233], ["Si", 0.8333, 0.1667, 0.2233], ["C", 0.1667, 0.6667, 0.2373], ["C", 0.3333, 0.0, 0.2373], ["C", 0.1667, 0.1667, 0.2373], ["C", 0.3333, 0.5, 0.2373], ["C", 0.5, 0.8333, 0.2373], ["C", 0.5, 0.3333, 0.2373], ["C", 0.6667, 0.6667, 0.2373], ["C", 0.8333, 0.0, 0.2373], ["C", 0.6667, 0.1667, 0.2373], ["C", 0.8333, 0.5, 0.2373], ["C", 0.0, 0.8333, 0.2373], ["C", 0.0, 0.3333, 0.2373], ["H", 0.1667, 0.6667, 0.261], ["H", 0.3333, 0.0, 0.261], ["H", 0.1667, 0.1667, 0.261], ["H", 0.3333, 0.5, 0.261], ["H", 0.5, 0.8333, 0.261], ["H", 0.5, 0.3333, 0.261], ["H", 0.6667, 0.6667, 0.261], ["H", 0.8333, 0.0, 0.261], ["H", 0.6667, 0.1667, 0.261], ["H", 0.8333, 0.5, 0.261], ["H", 0.0, 0.8333, 0.261], ["H", 0.0, 0.3333, 0.261], ["Si", 0.3313, 0.3666, 0.6592], ["O", 0.9841, 0.1576, 0.6859], ["O", 0.157, 0.6329, 0.8109], ["O", 0.539, 0.1701, 0.7079], ["Si", 0.4103, 0.2747, 0.8987], ["O", 0.3458, 0.0759, 0.7585], ["Ti", 0.1837, 0.5288, 0.8398], ["Ti", 0.8485, 0.2112, 0.899], ["Si", 0.2076, 0.9984, 0.737], ["O", 0.0356, 0.6493, 0.7599], ["O", 0.0045, 0.0059, 0.9648], ["O", 0.1002, 0.5743, 0.8693], ["O", 0.1869, 0.354, 0.6427], ["O", 0.9434, 0.8822, 0.6914], ["O", 0.3758, 0.6031, 0.8516], ["N", 0.1394, 0.8344, 0.9615], ["Ti", 0.3745, 0.4573, 0.7335], ["O", 0.2595, 0.0533, 0.8297], ["O", 0.2043, 0.8606, 0.7201], ["O", 0.4811, 0.9834, 0.9623], ["O", 0.0358, 0.3057, 0.913], ["O", 0.6498, 0.8354, 0.6435], ["O", 0.3324, 0.2191, 0.646], ["O", 0.1375, 0.8263, 0.6451], ["O", 0.7299, 0.5719, 0.7609], ["O", 0.0621, 0.9358, 0.9091], ["Si", 0.6309, 0.9518, 0.8176], ["O", 0.6021, 0.8962, 0.8518], ["Ti", 0.1002, 0.7234, 0.8894], ["O", 0.6086, 0.5503, 0.8081], ["O", 0.2982, 0.7256, 0.7565], ["O", 0.4427, 0.8756, 0.6979], ["O", 0.1752, 0.3337, 0.9628], ["Ti", 0.5134, 0.8672, 0.662], ["Ti", 0.14, 0.6638, 0.6701], ["O", 0.3391, 0.6706, 0.9651], ["Si", 0.167, 0.7078, 0.7365], ["O", 0.5671, 0.8035, 0.7969], ["Ti", 0.4466, 0.9897, 0.9218], ["O", 0.5286, 0.0156, 0.8089], ["O", 0.6978, 0.4467, 0.7038], ["Si", 0.3793, 0.2269, 0.829], ["N", 0.657, 0.2969, 0.7606], ["Si", 0.5939, 0.3206, 0.728], ["O", 0.5528, 0.7696, 0.9109], ["O", 0.7799, 0.3385, 0.903], ["O", 0.3283, 0.4144, 0.6926], ["Si", 0.0295, 0.6579, 0.7965], ["O", 0.8676, 0.3347, 0.6883], ["O", 0.8198, 0.8539, 0.7822], ["Si", 0.9478, 0.1534, 0.8333], ["Si", 0.955, 0.9803, 0.766], ["Si", 0.1739, 0.2927, 0.793], ["N", 0.6368, 0.0546, 0.9106], ["Si", 0.1904, 0.3487, 0.9269], ["O", 0.0031, 0.5342, 0.9645], ["Ti", 0.5195, 0.1203, 0.7771], ["O", 0.6432, 0.8143, 0.9643], ["O", 0.0182, 0.5183, 0.6437], ["N", 0.5728, 0.9999, 0.7492], ["N", 0.9917, 0.0186, 0.8447], ["O", 0.8795, 0.1989, 0.8613], ["Si", 0.9929, 0.6729, 0.9506], ["O", 0.4785, 0.4982, 0.6432], ["Ti", 0.1511, 0.0086, 0.9436], ["Ti", 0.6569, 0.674, 0.7776], ["O", 0.5271, 0.2581, 0.8118], ["Ti", 0.4559, 0.6356, 0.9421], ["O", 0.8098, 0.1234, 0.9615], ["O", 0.052, 0.816, 0.8065], ["O", 0.0433, 0.8201, 0.8614], ["O", 0.8013, 0.069, 0.8124], ["O", 0.3313, 0.7056, 0.645], ["Ti", 0.9153, 0.9045, 0.8809], ["O", 0.225, 0.3829, 0.7619], ["N", 0.5141, 0.6486, 0.7451], ["O", 0.912, 0.0299, 0.7353], ["O", 0.1772, 0.0985, 0.7131], ["O", 0.4064, 0.1265, 0.9087], ["N", 0.0862, 0.3247, 0.8217], ["O", 0.7352, 0.7491, 0.8711], ["O", 0.8357, 0.1715, 0.6421], ["Ti", 0.8161, 0.4642, 0.6749], ["O", 0.5054, 0.0073, 0.6422], ["Ti", 0.6898, 0.4437, 0.7922], ["O", 0.2563, 0.2486, 0.9137], ["Si", 0.0895, 0.9328, 0.8332], ["O", 0.6817, 0.3527, 0.9616], ["O", 0.8737, 0.5259, 0.8069], ["Ti", 0.711, 0.9661, 0.9343], ["O", 0.9756, 0.6706, 0.6819], ["O", 0.4982, 0.5162, 0.9639], ["O", 0.0037, 0.9664, 0.6415], ["O", 0.4628, 0.3536, 0.7347], ["O", 0.1555, 0.6081, 0.707], ["Si", 0.0052, 0.0429, 0.7058], ["Si", 0.5636, 0.0332, 0.7137], ["O", 0.8417, 0.6595, 0.965], ["Ti", 0.5528, 0.7302, 0.8702], ["O", 0.3175, 0.3043, 0.8075], ["Si", 0.9748, 0.8173, 0.6614], ["O", 0.3151, 0.1485, 0.9644], ["O", 0.0544, 0.1231, 0.7859], ["O", 0.315, 0.5095, 0.9171], ["O", 0.8529, 0.0079, 0.906], ["O", 0.6956, 0.3635, 0.6436], ["O", 0.4026, 0.2855, 0.8628], ["N", 0.9398, 0.6261, 0.9151], ["O", 0.2862, 0.8294, 0.904], ["Si", 0.8511, 0.1824, 0.6777], ["O", 0.563, 0.4157, 0.909], ["Ti", 0.4885, 0.802, 0.7597], ["Ti", 0.737, 0.4471, 0.9251], ["O", 0.6946, 0.05, 0.6901], ["O", 0.0604, 0.9215, 0.7556], ["O", 0.8386, 0.684, 0.6421]]}, "structure_after_r2scan": {"lattice_angstrom": [[9.228, 5.328, 0.0], [-9.228, 5.328, 0.0], [0.0, 0.0, 45.106]], "sites_fractional": [["Si", 0.0023, 0.5021, 0.6067], ["Si", 0.163, 0.8349, 0.6074], ["Si", 0.0015, 0.996, 0.6071], ["Si", 0.1684, 0.3367, 0.6074], ["Si", 0.3326, 0.6714, 0.607], ["Si", 0.3339, 0.1767, 0.61], ["Si", 0.4995, 0.5026, 0.6074], ["Si", 0.6676, 0.8343, 0.6071], ["Si", 0.5023, 0.0053, 0.6068], ["Si", 0.672, 0.3386, 0.6083], ["Si", 0.8332, 0.6692, 0.6058], ["Si", 0.8362, 0.1665, 0.6074], ["C", 0.1672, 0.6704, 0.5936], ["C", 0.3323, 0.0052, 0.5961], ["C", 0.1662, 0.1682, 0.5941], ["C", 0.3338, 0.505, 0.5934], ["C", 0.5004, 0.8363, 0.5934], ["C", 0.5029, 0.3361, 0.5944], ["C", 0.6656, 0.6674, 0.5935], ["C", 0.835, 0.9998, 0.5938], ["C", 0.6697, 0.1703, 0.5941], ["C", 0.836, 0.503, 0.5934], ["C", 0.0004, 0.8324, 0.5917], ["C", 0.0012, 0.335, 0.5939], ["Si", 0.1666, 0.6673, 0.5515], ["Si", 0.3326, 0.0014, 0.5525], ["Si", 0.1666, 0.1668, 0.5521], ["Si", 0.3334, 0.5011, 0.5517], ["Si", 0.5, 0.8334, 0.5516], ["Si", 0.5004, 0.3334, 0.5523], ["Si", 0.6661, 0.6665, 0.5516], ["Si", 0.8337, 0.9997, 0.5518], ["Si", 0.6672, 0.1674, 0.552], ["Si", 0.8338, 0.5003, 0.5516], ["Si", 0.0002, 0.8329, 0.5509], ["Si", 0.0003, 0.3334, 0.5518], ["C", 0.1667, 0.5, 0.5379], ["C", 0.3333, 0.8333, 0.5379], ["C", 0.1667, 1.0, 0.5379], ["C", 0.3333, 0.3333, 0.5379], ["C", 0.5, 0.6667, 0.5379], ["C", 0.5, 0.1667, 0.5379], ["C", 0.6667, 0.5, 0.5379], ["C", 0.8333, 0.8333, 0.5379], ["C", 0.6667, 1.0, 0.5379], ["C", 0.8333, 0.3333, 0.5379], ["C", 0.0, 0.6667, 0.5379], ["C", 0.0, 0.1667, 0.5379], ["Si", 0.1667, 0.5, 0.4959], ["Si", 0.3333, 0.8333, 0.4959], ["Si", 0.1667, 1.0, 0.4959], ["Si", 0.3333, 0.3333, 0.4959], ["Si", 0.5, 0.6667, 0.4959], ["Si", 0.5, 0.1667, 0.4959], ["Si", 0.6667, 0.5, 0.4959], ["Si", 0.8333, 0.8333, 0.4959], ["Si", 0.6667, 1.0, 0.4959], ["Si", 0.8333, 0.3333, 0.4959], ["Si", 0.0, 0.6667, 0.4959], ["Si", 0.0, 0.1667, 0.4959], ["C", 0.1667, 0.6667, 0.4819], ["C", 0.3333, 0.0, 0.4819], ["C", 0.1667, 0.1667, 0.4819], ["C", 0.3333, 0.5, 0.4819], ["C", 0.5, 0.8333, 0.4819], ["C", 0.5, 0.3333, 0.4819], ["C", 0.6667, 0.6667, 0.4819], ["C", 0.8333, 0.0, 0.4819], ["C", 0.6667, 0.1667, 0.4819], ["C", 0.8333, 0.5, 0.4819], ["C", 0.0, 0.8333, 0.4819], ["C", 0.0, 0.3333, 0.4819], ["Si", 0.1667, 0.6667, 0.4401], ["Si", 0.3333, 0.0, 0.4401], ["Si", 0.1667, 0.1667, 0.4401], ["Si", 0.3333, 0.5, 0.4401], ["Si", 0.5, 0.8333, 0.4401], ["Si", 0.5, 0.3333, 0.4401], ["Si", 0.6667, 0.6667, 0.4401], ["Si", 0.8333, 0.0, 0.4401], ["Si", 0.6667, 0.1667, 0.4401], ["Si", 0.8333, 0.5, 0.4401], ["Si", 0.0, 0.8333, 0.4401], ["Si", 0.0, 0.3333, 0.4401], ["C", 1.0, 0.5, 0.4263], ["C", 0.1667, 0.8333, 0.4263], ["C", 0.0, 0.0, 0.4263], ["C", 0.1667, 0.3333, 0.4263], ["C", 0.3333, 0.6667, 0.4263], ["C", 0.3333, 0.1667, 0.4263], ["C", 0.5, 0.5, 0.4263], ["C", 0.6667, 0.8333, 0.4263], ["C", 0.5, 1.0, 0.4263], ["C", 0.6667, 0.3333, 0.4263], ["C", 0.8333, 0.6667, 0.4263], ["C", 0.8333, 0.1667, 0.4263], ["Si", 1.0, 0.5, 0.3843], ["Si", 0.1667, 0.8333, 0.3843], ["Si", 0.0, 0.0, 0.3843], ["Si", 0.1667, 0.3333, 0.3843], ["Si", 0.3333, 0.6667, 0.3843], ["Si", 0.3333, 0.1667, 0.3843], ["Si", 0.5, 0.5, 0.3843], ["Si", 0.6667, 0.8333, 0.3843], ["Si", 0.5, 1.0, 0.3843], ["Si", 0.6667, 0.3333, 0.3843], ["Si", 0.8333, 0.6667, 0.3843], ["Si", 0.8333, 0.1667, 0.3843], ["C", 0.1667, 0.6667, 0.3703], ["C", 0.3333, 0.0, 0.3703], ["C", 0.1667, 0.1667, 0.3703], ["C", 0.3333, 0.5, 0.3703], ["C", 0.5, 0.8333, 0.3703], ["C", 0.5, 0.3333, 0.3703], ["C", 0.6667, 0.6667, 0.3703], ["C", 0.8333, 0.0, 0.3703], ["C", 0.6667, 0.1667, 0.3703], ["C", 0.8333, 0.5, 0.3703], ["C", 0.0, 0.8333, 0.3703], ["C", 0.0, 0.3333, 0.3703], ["H", 0.1667, 0.6667, 0.3466], ["H", 0.3333, 0.0, 0.3466], ["H", 0.1667, 0.1667, 0.3466], ["H", 0.3333, 0.5, 0.3466], ["H", 0.5, 0.8333, 0.3466], ["H", 0.5, 0.3333, 0.3466], ["H", 0.6667, 0.6667, 0.3466], ["H", 0.8333, 0.0, 0.3466], ["H", 0.6667, 0.1667, 0.3466], ["H", 0.8333, 0.5, 0.3466], ["H", 0.0, 0.8333, 0.3466], ["H", 0.0, 0.3333, 0.3466], ["Si", 0.9999, 0.5007, 0.0007], ["Si", 0.1648, 0.8328, 0.0003], ["Si", 0.9994, 0.9981, 0.0012], ["Si", 0.1669, 0.33, 0.999], ["Si", 0.3323, 0.6652, 0.0015], ["Si", 0.3309, 0.1631, 0.0005], ["Si", 0.4984, 0.4978, 0.0004], ["Si", 0.6625, 0.8275, 0.0012], ["Si", 0.4949, 0.9947, 0.999], ["Si", 0.6694, 0.3334, 0.9982], ["Si", 0.8326, 0.664, 0.0015], ["Si", 0.8277, 0.1559, 0.9973], ["C", 0.1667, 0.6664, 0.0144], ["C", 0.332, 0.9974, 0.0141], ["C", 0.1658, 0.166, 0.0145], ["C", 0.3311, 0.4968, 0.0141], ["C", 0.4989, 0.8322, 0.0146], ["C", 0.5006, 0.3313, 0.0126], ["C", 0.6656, 0.6631, 0.0142], ["C", 0.8308, 0.9953, 0.0138], ["C", 0.6648, 0.1635, 0.0118], ["C", 0.8321, 0.497, 0.0147], ["C", 0.9983, 0.8316, 0.0149], ["C", 0.9968, 0.3287, 0.0112], ["Si", 0.1668, 0.6671, 0.056], ["Si", 0.333, 0.9991, 0.0557], ["Si", 0.1666, 0.1668, 0.0559], ["Si", 0.3326, 0.4989, 0.0558], ["Si", 0.4998, 0.8336, 0.056], ["Si", 0.5004, 0.3329, 0.0552], ["Si", 0.6666, 0.6661, 0.056], ["Si", 0.8328, 0.9992, 0.0557], ["Si", 0.6664, 0.1662, 0.0547], ["Si", 0.8327, 0.499, 0.0559], ["Si", 0.9998, 0.8331, 0.0562], ["Si", 0.9989, 0.3319, 0.0547], ["C", 0.1667, 0.5, 0.0697], ["C", 0.3333, 0.8333, 0.0697], ["C", 0.1667, 1.0, 0.0697], ["C", 0.3333, 0.3333, 0.0697], ["C", 0.5, 0.6667, 0.0697], ["C", 0.5, 0.1667, 0.0697], ["C", 0.6667, 0.5, 0.0697], ["C", 0.8333, 0.8333, 0.0697], ["C", 0.6667, 1.0, 0.0697], ["C", 0.8333, 0.3333, 0.0697], ["C", 0.0, 0.6667, 0.0697], ["C", 0.0, 0.1667, 0.0697], ["Si", 0.1667, 0.5, 0.1116], ["Si", 0.3333, 0.8333, 0.1116], ["Si", 0.1667, 1.0, 0.1116], ["Si", 0.3333, 0.3333, 0.1116], ["Si", 0.5, 0.6667, 0.1116], ["Si", 0.5, 0.1667, 0.1116], ["Si", 0.6667, 0.5, 0.1116], ["Si", 0.8333, 0.8333, 0.1116], ["Si", 0.6667, 1.0, 0.1116], ["Si", 0.8333, 0.3333, 0.1116], ["Si", 0.0, 0.6667, 0.1116], ["Si", 0.0, 0.1667, 0.1116], ["C", 0.1667, 0.6667, 0.1256], ["C", 0.3333, 0.0, 0.1256], ["C", 0.1667, 0.1667, 0.1256], ["C", 0.3333, 0.5, 0.1256], ["C", 0.5, 0.8333, 0.1256], ["C", 0.5, 0.3333, 0.1256], ["C", 0.6667, 0.6667, 0.1256], ["C", 0.8333, 0.0, 0.1256], ["C", 0.6667, 0.1667, 0.1256], ["C", 0.8333, 0.5, 0.1256], ["C", 0.0, 0.8333, 0.1256], ["C", 0.0, 0.3333, 0.1256], ["Si", 0.1667, 0.6667, 0.1675], ["Si", 0.3333, 0.0, 0.1675], ["Si", 0.1667, 0.1667, 0.1675], ["Si", 0.3333, 0.5, 0.1675], ["Si", 0.5, 0.8333, 0.1675], ["Si", 0.5, 0.3333, 0.1675], ["Si", 0.6667, 0.6667, 0.1675], ["Si", 0.8333, 0.0, 0.1675], ["Si", 0.6667, 0.1667, 0.1675], ["Si", 0.8333, 0.5, 0.1675], ["Si", 0.0, 0.8333, 0.1675], ["Si", 0.0, 0.3333, 0.1675], ["C", 1.0, 0.5, 0.1813], ["C", 0.1667, 0.8333, 0.1813], ["C", 0.0, 0.0, 0.1813], ["C", 0.1667, 0.3333, 0.1813], ["C", 0.3333, 0.6667, 0.1813], ["C", 0.3333, 0.1667, 0.1813], ["C", 0.5, 0.5, 0.1813], ["C", 0.6667, 0.8333, 0.1813], ["C", 0.5, 1.0, 0.1813], ["C", 0.6667, 0.3333, 0.1813], ["C", 0.8333, 0.6667, 0.1813], ["C", 0.8333, 0.1667, 0.1813], ["Si", 1.0, 0.5, 0.2233], ["Si", 0.1667, 0.8333, 0.2233], ["Si", 0.0, 0.0, 0.2233], ["Si", 0.1667, 0.3333, 0.2233], ["Si", 0.3333, 0.6667, 0.2233], ["Si", 0.3333, 0.1667, 0.2233], ["Si", 0.5, 0.5, 0.2233], ["Si", 0.6667, 0.8333, 0.2233], ["Si", 0.5, 1.0, 0.2233], ["Si", 0.6667, 0.3333, 0.2233], ["Si", 0.8333, 0.6667, 0.2233], ["Si", 0.8333, 0.1667, 0.2233], ["C", 0.1667, 0.6667, 0.2373], ["C", 0.3333, 0.0, 0.2373], ["C", 0.1667, 0.1667, 0.2373], ["C", 0.3333, 0.5, 0.2373], ["C", 0.5, 0.8333, 0.2373], ["C", 0.5, 0.3333, 0.2373], ["C", 0.6667, 0.6667, 0.2373], ["C", 0.8333, 0.0, 0.2373], ["C", 0.6667, 0.1667, 0.2373], ["C", 0.8333, 0.5, 0.2373], ["C", 0.0, 0.8333, 0.2373], ["C", 0.0, 0.3333, 0.2373], ["H", 0.1667, 0.6667, 0.261], ["H", 0.3333, 0.0, 0.261], ["H", 0.1667, 0.1667, 0.261], ["H", 0.3333, 0.5, 0.261], ["H", 0.5, 0.8333, 0.261], ["H", 0.5, 0.3333, 0.261], ["H", 0.6667, 0.6667, 0.261], ["H", 0.8333, 0.0, 0.261], ["H", 0.6667, 0.1667, 0.261], ["H", 0.8333, 0.5, 0.261], ["H", 0.0, 0.8333, 0.261], ["H", 0.0, 0.3333, 0.261], ["Si", 0.3347, 0.3584, 0.6594], ["O", 0.9968, 0.1486, 0.688], ["O", 0.1768, 0.6146, 0.8113], ["O", 0.5472, 0.1451, 0.7094], ["Si", 0.4117, 0.2556, 0.8994], ["O", 0.3529, 0.0482, 0.7594], ["Ti", 0.197, 0.5041, 0.8399], ["Ti", 0.8523, 0.1916, 0.8977], ["Si", 0.2163, 0.9742, 0.7373], ["O", 0.0511, 0.6288, 0.7609], ["O", 0.0093, 0.0016, 0.9648], ["O", 0.106, 0.5406, 0.8692], ["O", 0.1906, 0.3495, 0.6434], ["O", 0.9503, 0.8708, 0.6918], ["O", 0.3864, 0.5792, 0.8526], ["N", 0.1421, 0.8299, 0.9616], ["Ti", 0.3864, 0.4351, 0.7344], ["O", 0.2712, 0.0284, 0.8306], ["O", 0.2165, 0.838, 0.7202], ["O", 0.4785, 0.9769, 0.9628], ["O", 0.0364, 0.2876, 0.9128], ["O", 0.6535, 0.8282, 0.6435], ["O", 0.3343, 0.2116, 0.646], ["O", 0.1364, 0.8185, 0.6451], ["O", 0.7469, 0.5452, 0.7625], ["O", 0.0622, 0.9286, 0.9097], ["Si", 0.6434, 0.9256, 0.8179], ["O", 0.6199, 0.8741, 0.8523], ["Ti", 0.1055, 0.6919, 0.8889], ["O", 0.626, 0.5256, 0.8097], ["O", 0.3084, 0.687, 0.7535], ["O", 0.4583, 0.8561, 0.698], ["O", 0.1759, 0.327, 0.9628], ["Ti", 0.5121, 0.8531, 0.6608], ["Ti", 0.1392, 0.6523, 0.6698], ["O", 0.3399, 0.6663, 0.9652], ["Si", 0.1762, 0.683, 0.7362], ["O", 0.579, 0.7751, 0.7977], ["Ti", 0.4445, 0.9698, 0.9224], ["O", 0.5364, 0.985, 0.8094], ["O", 0.7047, 0.4244, 0.7057], ["Si", 0.3912, 0.2015, 0.8298], ["N", 0.6639, 0.269, 0.7619], ["Si", 0.6015, 0.2953, 0.7294], ["O", 0.5597, 0.755, 0.9111], ["O", 0.7853, 0.3207, 0.9027], ["O", 0.3363, 0.3967, 0.6936], ["Si", 0.0457, 0.6352, 0.7975], ["O", 0.8781, 0.3239, 0.6886], ["O", 0.8345, 0.8302, 0.7835], ["Si", 0.9579, 0.1293, 0.833], ["Si", 0.9682, 0.9565, 0.7669], ["Si", 0.1885, 0.2682, 0.7937], ["N", 0.6351, 0.0371, 0.9112], ["Si", 0.1927, 0.3381, 0.927], ["O", 0.0052, 0.5305, 0.965], ["Ti", 0.5262, 0.0902, 0.7779], ["O", 0.6432, 0.8089, 0.9647], ["O", 0.0176, 0.508, 0.6435], ["N", 0.5807, 0.9707, 0.7501], ["N", 0.0009, 0.9954, 0.845], ["O", 0.885, 0.1744, 0.8602], ["Si", 0.9951, 0.6679, 0.9505], ["O", 0.4796, 0.4931, 0.6435], ["Ti", 0.1566, 0.0033, 0.9438], ["Ti", 0.6748, 0.6486, 0.7789], ["O", 0.541, 0.2318, 0.8136], ["Ti", 0.4545, 0.6272, 0.9423], ["O", 0.8109, 0.1169, 0.9616], ["O", 0.0633, 0.7903, 0.808], ["O", 0.0569, 0.8024, 0.8633], ["O", 0.8123, 0.0448, 0.8115], ["O", 0.3285, 0.6958, 0.6446], ["Ti", 0.9208, 0.8879, 0.8819], ["O", 0.2402, 0.3615, 0.7629], ["N", 0.5318, 0.624, 0.7464], ["O", 0.9248, 0.012, 0.737], ["O", 0.1869, 0.0781, 0.7143], ["O", 0.3954, 0.1028, 0.9106], ["N", 0.0988, 0.3, 0.8218], ["O", 0.7431, 0.7219, 0.8743], ["O", 0.8457, 0.1616, 0.6429], ["Ti", 0.8188, 0.4479, 0.6756], ["O", 0.5061, 0.0002, 0.6432], ["Ti", 0.7061, 0.4178, 0.7941], ["O", 0.261, 0.24, 0.9137], ["Si", 0.1001, 0.91, 0.8344], ["O", 0.6877, 0.3475, 0.9618], ["O", 0.8917, 0.4995, 0.8082], ["Ti", 0.7175, 0.9567, 0.9349], ["O", 0.9746, 0.6569, 0.6818], ["O", 0.499, 0.511, 0.9641], ["O", 0.0054, 0.9617, 0.6419], ["O", 0.4707, 0.3282, 0.7364], ["O", 0.1523, 0.586, 0.7055], ["Si", 0.0161, 0.0299, 0.707], ["Si", 0.5781, 0.0116, 0.7147], ["O", 0.8467, 0.6597, 0.9649], ["Ti", 0.5641, 0.7076, 0.8715], ["O", 0.3327, 0.2808, 0.808], ["Si", 0.9768, 0.8099, 0.6609], ["O", 0.3158, 0.1451, 0.9649], ["O", 0.0726, 0.0974, 0.7866], ["O", 0.3137, 0.5002, 0.9173], ["O", 0.8552, 0.9943, 0.9059], ["O", 0.6962, 0.355, 0.6443], ["O", 0.4095, 0.2615, 0.8635], ["N", 0.9449, 0.6133, 0.9152], ["O", 0.285, 0.8027, 0.905], ["Si", 0.8634, 0.1713, 0.6784], ["O", 0.5643, 0.3951, 0.9098], ["Ti", 0.4984, 0.7717, 0.7608], ["Ti", 0.7426, 0.4298, 0.9246], ["O", 0.711, 0.0381, 0.6915], ["O", 0.0682, 0.8929, 0.7555], ["O", 0.8384, 0.6806, 0.6421]]}, "definitions": "The barrier for holes is the channel's valence edge less the insulator's, and that for electrons is the insulator's conduction edge less the channel's. By our own rule, the glass's valence edge passes over one filled level for every 20 anions, which in oxides usually puts it 0.2 to 0.7 eV under the highest, and with nitrogen can put it further. Its conduction edge passes over up to as many empty levels that are spread over fewer than ten atoms.", "run_times": ["r²SCAN and HSE06 on the channel's crystal (8 atoms): 8 s on 16 vCPUs (Intel Xeon).", "melt, quench and vibrations of the glass with PET-MAD, 6 runs (110 atoms): 1,489 to 2,947 s each on 4 vCPUs (AMD EPYC).", "r²SCAN relaxation of the glass in the DFT code, 6 runs (110 atoms): 223 to 643 s each on 16 vCPUs (Intel Xeon).", "levels of the glass in the DFT code, once with HSE06 and twice with dielectric-dependent PBE0, 6 runs (110 atoms): 568 to 1,059 s each on 16 vCPUs (Intel Xeon).", "melt and quench of the insulator on the channel with PET-MAD, 10 runs (284 atoms): 925 to 2,142 s each on 16 vCPUs (AMD EPYC, Intel Xeon).", "r²SCAN relaxation of the stack in the DFT code, 10 runs (380 atoms): 222 to 560 s each on 16 vCPUs (Intel Xeon)."]}